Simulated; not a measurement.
{"formula": "Au8GaSi2", "space_group": "C2/m", "property": "Bader charges", "method": {"name": "r²SCAN, with Bader's analysis of the density", "program": "our DFT code", "known_error": "In our tests on over 100 crystals, our DFT code's and VASP's mean charges of an element differed by 0.01 e in the median, and by about 0.3 e at most, in perchlorates, where our DFT code's match a calculation with all the electrons."}, "notes": ["Sites are numbered by element in the order of the structure's list, and are given only where an element's atoms differ by 0.05 e or more.", "A Bader charge is not an oxidation state: in a salt it's usually smaller, and in an alloy it also counts how the atoms share the space.", "Our own script averages the atoms' charges, and gives any maximum of the density on a bond between two like atoms of a non-metal or metalloid to those atoms.", "Electrons between the atoms, as in an electride, count as an atom's unless the density has a maximum there.", "The values leave out spin–orbit coupling."], "caution": "The crystal's structure or ground state is in some doubt; see the notes after the results.", "values": {"mean_charges_e": {"Au": -0.35, "Ga": 0.78, "Si": 1.0}, "charges_of_unlike_sites_e": {"Au1": -0.18, "Au2": -0.35, "Au3": -0.55, "Au4": -0.31}, "mean_basin_volumes_Å3": {"Au": 20.0, "Ga": 12.6, "Si": 11.8}}, "structure": {"cell": {"a": 17.537, "b": 3.51, "c": 6.409, "beta": 95.97}, "sites": [["Au", "4i", 0.0658, 0, 0.6539], ["Au", "4i", 0.1568, 0, 1.0456], ["Au", "4i", 0.3072, 0, 0.2961], ["Au", "4i", 0.4385, 0, 0.7086], ["Ga", "2a", 0, 0, 0], ["Si", "4i", 0.294, 0, 0.6839]], "relaxed_in": "r²SCAN", "starting_structure": "a calculated one from the Alexandria database"}, "ground_state": {"method": "r²SCAN", "program": "our DFT code", "energy_above_hull_meV_per_atom": 47, "magnetic_order": "none"}, "notes_on_the_results": {"notes": ["The remaining notes are on the crystal's structure and ground state.", "The crystal's relaxation moved far from the starting structure."]}, "run_times": {"this_property": ["Our DFT code, r²SCAN single point with Bader charges (11 atoms, 480 k-points): 16 s on 16 vCPUs (AMD EPYC)."]}}